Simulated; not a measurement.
{"material": "bilayer NbOsTe₄", "family": "van der Waals bilayers", "design": {"layer": "NbOsTe4"}, "joint": "bilayer NbOsTe₄", "method": "Two layers in vacuum, at 0 K, with their atoms and lattice relaxed in r²SCAN+rVV10 (PAW, 500 eV, and 700 eV for the lattice). They are also pressed up to 1.2 Å closer and relaxed again, and the lower minimum is kept. Stiffnesses are those between the layers' centres of mass, with each plane of atoms free to move as a whole, and that for shear is the mean of two directions. The parted layers keep the joint's lattice. Where a crystal has two unlike gaps that alternate, only one is calculated. Band gaps are found on a k-mesh, where any spin–orbit shift is r²SCAN's, and any shift to HSE06 is interpolated from a mesh that may be coarser. Energies and forces have no spin–orbit coupling or dipole correction. No other stacking, magnetic order or charge-density wave is sought.", "check_against_measurements": {"summary": "Against the shear modes of few-layer graphene, hBN and 18 stacks of chalcogenides, measured by Raman scattering or pump and probe, the mean shear stiffness was 38% off in a change between two of them, and it met the check's bar only without Bi₂Te₃ (Zhao et al., 2014), which had been set aside beforehand. It was too low in every case, and by 26 to 62% in the tellurides, among them MnBi₂Te₄ (Bartram et al., 2022), the only magnet or ternary, and one crystal's softer direction was threefold off (Froehlicher et al., 2017). Against breathing modes the normal stiffness was too low in 17 of 20 crystals, and most of its error is from Bi₂Te₃ and MnBi₂Te₄, whose measurements others contradict. The gap was 0.15 Å wider on average than 26 bulk crystals' (Crystallography Open Database), or 0.08 Å without the four whose outermost atoms are pnictogens. The work of separation missed its bar, and at 0.19 J/m² off in a change did no better than predicting none.", "properties": {"shear stiffness": {"bar": "met", "least_change_taken_as_resolved": "40%"}, "normal stiffness": {"bar": "missed, with an error in a change of 76% on all 20 crystals, against a bar of 28%, and 104% for predicting no change", "least_change_taken_as_resolved": "80%"}, "gap between the layers": {"bar": "missed, with an error in a change of 0.33 Å, against a bar of 0.15, and 0.64 for predicting no change", "least_change_taken_as_resolved": "0.35 Å"}}, "failed": {"work of separation": "an error in a change of 0.19 J/m², against a bar of 0.10 and 0.19 for predicting no change"}}, "start": "The layers began as they lie in a library's structure of the crystal, which a learned potential had relaxed. Their gap began at 2.73 Å. Once relaxed, they were pressed 1.2 Å closer and relaxed again, which led to the same energy, within 0.002 J/m².", "spins": "The calculation has no spin polarisation.", "k_mesh": [14, 5], "values": {"normal_stiffness_GPa_per_nm": 57.7, "breathing_mode_per_cm": 24.0, "breathing_mode_share_of_rigid_motion": 1.0, "shear_stiffness_GPa_per_nm": 25.0, "shear_modes_per_cm": [10.5, 19.7], "gap_between_outermost_nuclei_angstrom": 2.563, "nearest_atoms": "Te–Te", "nearest_distance_angstrom": 3.76, "work_of_separation_J_per_m2": 0.382, "rigid_pull_angstrom_and_J_per_m2": [[-0.3615, 0.0636], [-0.1815, 0.0131], [-0.0015, 0.0], [0.1785, 0.0087], [0.3585, 0.0292], [0.5385, 0.0557], [0.7185, 0.0851], [0.8985, 0.115], [1.0785, 0.1442]], "one_layer_as_it_lies_in_the_joint": {"method": "r²SCAN+rVV10 without spin–orbit coupling", "band_gap_eV": 0}, "bilayer": {"method": "r²SCAN+rVV10 without spin–orbit coupling", "band_gap_eV": 0}}, "structure_before_relaxing": {"lattice_angstrom": [[3.7789, 0.0, 0.0], [0.0, 12.6173, 0.0], [0.0, 0.0, 25.92]], "symbols": ["Nb", "Os", "Te", "Te", "Te", "Te", "Te", "Te", "Nb", "Os", "Te", "Te", "Nb", "Te", "Te", "Te", "Os", "Te", "Nb", "Te", "Te", "Os", "Te", "Te"], "positions_angstrom": [[1.889, 0.743, 9.659], [0.0, 2.989, 9.433], [1.889, 2.487, 7.588], [0.0, 1.374, 11.595], [0.0, 11.779, 8.146], [1.889, 10.726, 10.991], [1.889, 4.387, 10.825], [0.0, 5.487, 8.211], [0.0, 9.143, 9.435], [1.889, 6.876, 9.615], [1.889, 8.52, 7.496], [0.0, 7.358, 11.457], [0.0, 11.875, 16.488], [1.889, 11.244, 18.424], [1.889, 0.839, 14.975], [0.0, 1.892, 17.82], [1.889, 9.628, 16.262], [0.0, 10.13, 14.417], [1.889, 3.475, 16.264], [0.0, 8.23, 17.654], [1.889, 7.13, 15.04], [0.0, 5.742, 16.444], [0.0, 4.097, 14.325], [1.889, 5.259, 18.286]], "layer": [0, 0, 0, 0, 0, 0, 0, 0, 0, 0, 0, 0, 1, 1, 1, 1, 1, 1, 1, 1, 1, 1, 1, 1]}, "structure": {"lattice_angstrom": [[3.7566, 0.0, 0.0], [0.0, 12.4283, 0.0], [0.0, 0.0, 25.92]], "symbols": ["Nb", "Os", "Te", "Te", "Te", "Te", "Te", "Te", "Nb", "Os", "Te", "Te", "Nb", "Te", "Te", "Te", "Os", "Te", "Nb", "Te", "Te", "Os", "Te", "Te"], "positions_angstrom": [[1.878, 0.601, 9.724], [0.0, 2.839, 9.506], [1.878, 2.347, 7.679], [0.0, 1.221, 11.647], [0.0, 11.502, 8.153], [1.878, 10.432, 11.058], [1.878, 4.193, 10.891], [0.0, 5.297, 8.258], [0.0, 8.898, 9.508], [1.878, 6.649, 9.7], [1.878, 8.276, 7.581], [0.0, 7.138, 11.523], [0.0, 11.814, 16.417], [1.878, 11.18, 18.341], [1.878, 0.914, 14.894], [0.0, 2.021, 17.722], [1.878, 9.587, 16.185], [0.0, 10.084, 14.359], [1.878, 3.535, 16.133], [0.0, 8.219, 17.607], [1.878, 7.152, 14.93], [0.0, 5.787, 16.325], [0.0, 4.149, 14.21], [1.878, 5.304, 18.153]], "layer": [0, 0, 0, 0, 0, 0, 0, 0, 0, 0, 0, 0, 1, 1, 1, 1, 1, 1, 1, 1, 1, 1, 1, 1]}, "run_times": ["r²SCAN+rVV10 relaxation of the lattice in the DFT code, 2 runs (24 atoms): 1,227 to 3,100 s each on 16 vCPUs (Intel Xeon).", "r²SCAN+rVV10 relaxation, 3 runs (12 to 24 atoms): 48 to 150 s each on 16 vCPUs (AMD EPYC).", "r²SCAN+rVV10 single points, 13 runs (24 atoms): 119 to 1,099 s each on 16 vCPUs (AMD EPYC, Intel Xeon).", "r²SCAN+rVV10 band edges, 2 runs (12 to 24 atoms): 52 to 137 s each on 16 vCPUs (Intel Xeon)."]}